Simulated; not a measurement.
{"formula": "Mg2(PO4)Cl", "space_group": "Pna2_1", "property": "Pockels effect", "method": {"name": "r²SCAN perturbation theory for χ⁽²⁾, the Raman tensors, the Born charges and the vibrations at Γ, in a clamped cell at 0 K and at low optical frequency", "program": "The DFT code for χ⁽²⁾, the Raman tensors and the refractive indices for the vibrations, the Born charges and the clamped permittivity for the crystal's structure, with our own scripts for combining those by Veithen, Gonze and Ghosez's formula", "known_error": "In our tests on ten bulk crystals with gaps over 1.5 eV in r²SCAN, a main entry was typically 16% from the measured one and 0.6 to 1.3 times it, but three or four times off against films of AlN and GaN, and other entries were rougher."}, "notes": ["r is in Voigt's notation, with x, y and z along a, b and c. Symmetry gives the entries that aren't listed, and all change sign in the inverted crystal.", "Each largest value is over all polarisations of the light and directions of the field. The field's sense, which isn't given, is the one that makes r positive, and its parts' signs follow that.", "A field E changes the refractive index n by −n³rE/2.", "The remaining notes are on the crystal's structure and ground state.", "The gap in r²SCAN is typically 20 to 30% too narrow, by our tests."], "structure": {"cell": {"a": 10.961, "b": 7.913, "c": 4.812}, "sites": [["Mg", "4a", 0.1213, 0.0978, 0], ["Mg", "4a", 0.1276, 0.6644, 0.007], ["P", "4a", 0.167, 0.88, 0.4516], ["O", "4a", 0.0425, 0.8781, 0.2945], ["O", "4a", 0.1521, 0.8808, 0.7679], ["O", "4a", 0.2305, 0.0405, 0.3457], ["O", "4a", 0.2335, 0.7215, 0.3465], ["Cl", "4a", 0.0623, 0.3775, 0.2544]], "relaxed_in": "r²SCAN", "starting_structure": "a calculated one from the Materials Project"}, "values": {"largest_r_pm_per_V": 0.66, "largest_n3r_pm_per_V": 2.89, "largest_n3r_over_the_permittivity_along_the_field_pm_per_V": 0.4, "of_the_largest_r": {"light_polarised": "along b", "field": "along c", "electrons_part_pm_per_V": 0.14, "ions_part_pm_per_V": 0.52, "clamped_permittivity_along_the_field": 7.15, "vibrations_that_give_most": [{"frequency_cm-1": 161, "part_pm_per_V": 0.34, "kinetic_energy": "46% on O, 29% on Mg, 13% on P and 12% on Cl"}, {"frequency_cm-1": 398, "part_pm_per_V": 0.24, "kinetic_energy": "66% on O and 28% on Mg"}, {"frequency_cm-1": 1077, "part_pm_per_V": 0.18, "kinetic_energy": "59% on O and 41% on P"}]}, "r_pm_per_V": {"r23": -0.66, "r33": 0.49, "r42": -0.48, "r13": -0.03, "r51": 0.01}, "electrons_parts_pm_per_V": {"r23": -0.14, "r33": 0.0, "r42": -0.14, "r13": 0.1, "r51": 0.1}, "ions_parts_pm_per_V": {"r23": -0.52, "r33": 0.48, "r42": -0.34, "r13": -0.13, "r51": -0.09}, "refractive_indices_for_light_polarised": {"along a": 1.62, "along b": 1.634, "along c": 1.623}}, "ground_state": {"method": "r²SCAN", "program": "dft", "energy_above_hull_meV_per_atom": 3, "magnetic_order": "none"}, "notes_on_the_results": {"notes": ["The electrons' response keeps r²SCAN's own gap, which is about 6.0 eV on its k-mesh, though a mesh can miss the band edges. The cell is clamped, as above its acoustic resonances, so the part that a piezoelectric strain adds is left out.", "The product n³r is largest for about the same light and field as r.", "The ratio of n³r to the clamped permittivity along the field is largest for about the same light and field as r.", "The structure was relaxed with older ones. The vibrations and the Born charges have the older ones too."]}, "run_times": {"this_property": ["r²SCAN DFPT Γ-point phonons, permittivity and Born charges with their ground state (32 atoms, 45 k-points, further k-points of its own for the field's response): 2.7 min on 16 vCPUs (Intel Xeon).", "r²SCAN DFPT Raman tensors and χ⁽²⁾ with their ground state (32 atoms, 16 k-points, further k-points of its own for the field's response): 4.3 min on 16 vCPUs (Intel Xeon).", "Together these used 1.9 vCPU-hours."]}}